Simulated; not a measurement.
{"formula": "Sr2IrAu3Ga4", "space_group": "P-4m2", "property": "Mössbauer parameters", "of": {"nucleus": "197Au"}, "method": {"name": "r²SCAN", "program": "dft", "known_error": "Those of linear gold(I) were 11 to 38% too small, and those of square-planar gold(III) up to 1.9 mm/s off, most of all where the measured one is near zero."}, "notes": ["Spin–orbit coupling is left out, which can move the gradients at and beside Ir and Au. In our tests it moved some heavy elements' by next to nothing, and Bi's in Bi₂Se₃ by over half.", "The line was fitted to shifts from −1.47 to +2.45 mm/s, so one outside that range may be further off."], "values": {"sites": {"Au1": {"isomer_shift_mm_per_s": null, "quadrupole_splitting_mm_per_s": 1.73, "Vzz_1e21_V_per_m2": 16.3, "asymmetry": 0, "Vzz_axis": "along c"}, "Au2": {"isomer_shift_mm_per_s": null, "quadrupole_splitting_mm_per_s": -0.78, "Vzz_1e21_V_per_m2": -7.26, "asymmetry": 0.23, "Vzz_axis": "along c (towards a neighbouring Ga)"}}}, "structure": {"cell": {"a": 4.321, "c": 10.992}, "sites": [["Sr", "2g", 0, 0.5, 0.2475], ["Ir", "1a", 0, 0, 0], ["Au", "1b", 0.5, 0.5, 0], ["Au", "2g", 0, 0.5, 0.638], ["Ga", "1c", 0.5, 0.5, 0.5], ["Ga", "1d", 0, 0, 0.5], ["Ga", "2g", 0, 0.5, 0.8764]], "relaxed_in": "r²SCAN", "starting_structure": "a calculated one from the Alexandria database"}, "ground_state": {"method": "r²SCAN", "program": "dft", "energy_above_hull_meV_per_atom": 36, "magnetic_order": "none"}, "notes_on_the_results": {"notes": ["The parameters are for atoms at rest. Velocities are for the γ ray of 77.3 keV. The splitting has the sign of eQVzz, for the ground level's tabulated quadrupole moment Q of +547 mb (Stone, IAEA, INDC(NDS)-0833, 2021). A site's number counts its element's sites in the structure's order.", "At Au1 the isomer shift comes out as +2.64 mm/s.", "At Au2 the isomer shift comes out as +4.90 mm/s.", "By Löwdin's projections in the DFT code, Au1's d orbitals hold 9.55 electrons, and dxy + dx²−y² − (dxz + dyz)/2 − dz² is −0.03, with z along the axis of Vzz; Au2's d orbitals hold 9.56 electrons, and dxy + dx²−y² − (dxz + dyz)/2 − dz² is −0.01, with z along the axis of Vzz. These counts move charge from anions to cations, so they compare only between sites with like neighbours, and to about 0.03 electron. A positive imbalance makes Vzz more positive, but uneven p orbitals, which aren't counted, often outweigh it.", "The isomer shift is against a source in Pt, from the density at the nucleus by a straight line that is fitted to the measured shifts of 12 sites. It misses those by nearly a fifth of their range, so the shift isn't given as a value."]}, "run_times": {"this_property": ["r²SCAN single point with electric field gradients (10 atoms, 1,960 k-points): 3.9 min on 4 vCPUs (Intel Xeon).", "r²SCAN single point with electric field gradients on a coarser k-mesh as a check (10 atoms, 968 k-points): 49 s on 4 vCPUs (Intel Xeon).", "r²SCAN single point (10 atoms, 432 k-points): 43 s on 4 vCPUs (AMD EPYC).", "Together these used 22 vCPU-minutes."]}}